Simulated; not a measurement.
{"formula": "Ba2AgZn3Al4", "space_group": "P-4m2", "property": "orbital make-up of the electronic states", "method": {"name": "r²SCAN, with Löwdin's projections of the states", "program": "our DFT code", "known_error": "In our tests on 61 crystals, our DFT code and VASP agreed within 0.05 eV on a centre and 1 point on a share nine times in ten, but another choice of orbitals often changes a share by 10 to 60% of itself, and typically moves a centre by 0.1 eV, or by 0.3 for an early metal's d and 0.7 for a metal's p."}, "notes": ["Our DFT code projects the states on free atoms' orbitals, made orthogonal by Löwdin's method, and our own script averages over energy, so counts and shares are approximate.", "A shell's centre is the mean energy of the middle 80% of its filled states, over all its element's atoms, and its marks are the means around their 10% and 90% points. Its count includes its share of the bonds, so a formally empty shell has one too.", "In our tests against measurement (in arXiv:1505.05245 and arXiv:2007.11150), r²SCAN put the d states of Zn and Cd 1.6 to 3.2 eV too high.", "Energies are from the Fermi level, and states are counted down to −12 eV, or −17 for Ba 5p, Zn 3d and Al 3p. A shell may have gaps between its marks, so its centre is a mean and needn't be a level. Weight in a distant band can pull a mark far out, and the centre too.", "Densities of states are of both spins, and are converged to about 5%, except beside narrow peaks and in dips. Those at the Fermi level are averaged over about 0.1 eV, so beside a steep edge they take in its tail.", "The rest of the states lies in shells that aren't named, such as most elements' outer s, or in no orbital, as between the atoms. Most metals' empty p shells aren't projected on, so their neighbours' counts and shares take in part of that weight.", "The empty d shell of Ba is projected on for the shares, and not for the counts.", "The d shell of Ba is wide enough to take in part of the neighbours' states, so its weight at the Fermi level can be too high.", "These states are calculated without spin–orbit coupling, which would split Ba 5p."], "structure": {"cell": {"a": 4.535, "c": 11.092}, "sites": [["Ba", "2g", 0, 0.5, 0.2498], ["Ag", "1a", 0, 0, 0], ["Zn", "1b", 0.5, 0.5, 0], ["Zn", "2g", 0, 0.5, 0.629], ["Al", "1c", 0.5, 0.5, 0.5], ["Al", "1d", 0, 0, 0.5], ["Al", "2g", 0, 0.5, 0.8778]], "relaxed_in": "r²SCAN", "starting_structure": "a calculated one from the Alexandria database"}, "values": {"filled_shells": {"Ba 5p": {"electrons_per_atom": 6.0, "centre_eV": -13.27, "lower_mark_eV": -13.4, "upper_mark_eV": -12.4}, "Ag 4d": {"electrons_per_atom": 9.8, "centre_eV": -5.33, "lower_mark_eV": -6.0, "upper_mark_eV": -4.4}, "Zn 3d": {"electrons_per_atom": 10.0, "centre_eV": -7.3, "lower_mark_eV": -7.5, "upper_mark_eV": -7.1}, "Al 3p": {"electrons_per_atom": 2.9, "centre_eV": -2.17, "lower_mark_eV": -6.6, "upper_mark_eV": -0.3}}, "states_at_the_fermi_level_per_eV_per_atom": 0.48, "mean_states_per_eV_per_atom_in_ranges_from_the_fermi_level": {"−1.5 to 0 eV": 0.52, "−0.3 to 0 eV": 0.61, "0 to 0.3 eV": 0.45, "0 to 1.5 eV": 0.33}, "shares_at_the_fermi_level_percent": {"Al 3p": 50, "Ba 5d": 30, "Ag 4d": 2, "Zn 3d": 1, "the rest": 17}, "states_at_the_fermi_level_per_eV_per_atom_of_its_element": {"Ba 5d": 0.73, "Ag 4d": 0.075, "Zn 3d": 0.013, "Al 3p": 0.6}}, "ground_state": {"method": "r²SCAN", "program": "our DFT code", "energy_above_hull_meV_per_atom": 52, "magnetic_order": "none"}, "notes_on_the_results": {"notes": ["Within 1.5 eV of the Fermi level the density of states, per eV and atom and averaged over about 0.1 eV, is highest (0.66) at −0.20 eV. It stays above half of that from −2.08 to +0.72 eV, which reaches beyond those 1.5 eV. Within 1.5 eV of the Fermi level it is lowest (0.16) at the upper end of that range."]}, "run_times": {"this_property": ["Our DFT code, r²SCAN single point with density of states, 2 runs (10 atoms, 256 k-points, 1,350-point k-mesh for the density of states): 29 to 32 s each on 16 vCPUs (AMD EPYC).", "Of these, the runs added for the analysis of the shells (methods run: r²SCAN) used 7.7 vCPU-minutes.", "Of these, the runs added for the analysis of the Fermi level (methods run: r²SCAN) used 8.5 vCPU-minutes.", "A calculation may also rest on runs that weren't added for it."]}}